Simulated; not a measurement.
{"formula": "C3H8N10O4", "space_group": "P-1", "property": "refractive index and optical absorption", "method": {"name": "r²SCAN+rVV10 by independent particles, moved to HSE06's gap, without excitons, local fields, phonons or spin–orbit coupling", "program": "dft", "known_error": "In our tests on three crystals of molecules or rare-gas atoms the refractive index was 6 to 9% too high, partly because their relaxed cells are denser than the measured ones."}, "notes": ["Local fields, which are strong in a molecule or a molecular ion, would lower the index most along its bonds, and can halve the birefringence, though they hardly changed a carbonate's.", "The onsets rest on HSE06's gap, which is too narrow in such crystals, and leave out excitons, which lower a real edge and so take back much of that error, or reverse it. In our two tests, that gap lay 0.3 and 0.4 eV above the measured edge of absorption.", "Coordinates of k are in the reciprocal axes of the conventional cell."], "caution": "The crystal's structure or ground state is in some doubt; see the notes after the results.", "values": {"refractive_index_at_long_wavelengths": 1.77, "electronic_permittivity": 3.13, "refractive_index_at_589_nm": 1.83, "refractive_index_at_589_nm_by_polarisation": {"at 22° from a": 1.6, "at 38° from b": 1.89, "at 32° from c": 1.97}, "birefringence_at_long_wavelengths": 0.327, "birefringence_at_589_nm": 0.371, "abbe_number": 16, "onset_of_direct_absorption_at_1_per_μm_eV": 3.1, "onset_above_band_gap_eV": 0.05, "onset_of_direct_absorption_at_10_per_μm_eV": 4.09, "direct_absorption_at_589_nm_per_μm": 0, "efficiency_of_an_ideal_solar_cell_0.5_μm_thick_by_direct_absorption_percent": 3.2}, "structure": {"cell": {"a": 6.36, "b": 8.482, "c": 8.711, "alpha": 101.81, "beta": 88.85, "gamma": 98.8}, "sites": [["C", "2i", 0.133, 0.2381, 0.0226], ["C", "2i", 0.2477, 0.627, 0.4982], ["C", "2i", 0.252, 0.7935, 0.5015], ["H", "2i", 0.1509, 0.8121, 0.8808], ["H", "2i", 0.1534, 0.7209, 0.0426], ["H", "2i", 0.1674, 0.0323, 0.271], ["H", "2i", 0.1531, 0.3265, 0.823], ["H", "2i", 0.1809, 0.2276, 0.3535], ["H", "2i", 0.4005, 0.2125, 0.1284], ["H", "2i", 0.4867, 0.2235, 0.8078], ["H", "2i", 0.5199, 0.4213, 0.8758], ["O", "2i", 0.2921, 0.0684, 0.5823], ["O", "2i", 0.3001, 0.3898, 0.5639], ["O", "2i", 0.3383, 0.6068, 0.7464], ["O", "2i", 0.4008, 0.9298, 0.7392], ["N", "2i", 0.0784, 0.7812, 0.9769], ["N", "2i", 0.1303, 0.1412, 0.2568], ["N", "2i", 0.1377, 0.6557, 0.2773], ["N", "2i", 0.1756, 0.5451, 0.3571], ["N", "2i", 0.1839, 0.8067, 0.3617], ["N", "2i", 0.2385, 0.3077, 0.9133], ["N", "2i", 0.2396, 0.1856, 0.1271], ["N", "2i", 0.2994, 0.5369, 0.6101], ["N", "2i", 0.3185, 0.9393, 0.6156], ["N", "2i", 0.4591, 0.3117, 0.9012]], "relaxed_in": "r²SCAN+rVV10", "starting_structure": "a measured one from the Crystallography Open Database"}, "ground_state": {"method": "r²SCAN+rVV10", "program": "dft", "energy_above_hull_meV_per_atom": 493, "magnetic_order": "none"}, "notes_on_the_results": {"notes": ["Every transition is moved up by 1.12 eV, which makes the least direct gap 3.09 eV, as in HSE06. The band gap in HSE06 is 3.05 eV, and without phonons nothing is absorbed between the two.", "The transition across r²SCAN+rVV10's least direct gap, at the zone-boundary point k = (0, 0.5, 0), is weak: its Kane energy 2|p|²/m is 0.04 eV, as a mean over polarisations. The first transition at that point whose mean Kane energy is 1 eV or more lies 2.47 eV higher.", "Some polarisation reaches 1 per μm at 3.09 eV, and at 3.30 eV all of them do, a spread of 0.22 eV. The first polarisation lies at 4° from c and the last at 34° from a, 66° apart.", "Up to 10 eV, the mean ε₂, smoothed by 0.1 eV, has peaks of 2.1 at 4.3 eV, 3.9 at 5.4 eV, 1.6 at 6.5 eV and 2.7 at 7.6 eV.", "Sunlight (AM1.5G) offers 1.6 mA/cm² above the band gap of 3.05 eV, of which a film 500 nm thick on a mirror, with no reflection at its front, absorbs 1.3. With only the radiative loss of a perfect absorber with that gap, a film's efficiency would be 3.2%.", "The remaining notes are on the crystal's structure and ground state.", "The crystal's relaxation moved far from the starting structure.", "Its volume ends 9% smaller than in the measured structure from which it began. The calculation leaves out thermal and zero-point expansion.", "In our tests on crystals of molecules, so narrow a gap in r²SCAN+rVV10 was typically 25 to 40% narrower than HSE06's, which may itself be too narrow."]}, "run_times": {"this_property": ["HSE06 single point with band energies (50 atoms, 24 k-points, bands at 5 k-points): 52 s on 32 vCPUs (Intel Xeon).", "r²SCAN+rVV10 single point with independent-particle optics (50 atoms, 48 k-points, 12-point k-mesh for the optics, 209 bands, k·p interpolation between the k-points): 36 s on 16 vCPUs (Intel Xeon).", "r²SCAN+rVV10 single point with independent-particle optics (50 atoms, 48 k-points, 1 k-point for the optics, 64 empty bands): 42 s on 16 vCPUs (Intel Xeon).", "Together these used 49 vCPU-minutes."]}}